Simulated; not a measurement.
{"series": "Ions by the loss of H from CH₄₋ₙClₙ, in the gas", "what_changes": "the number of H ligands that Cl replaces, n", "about": "These values are gathered from the members' own records, and the series may have further members that aren't given here. A pair of members is compared in the methods that have both. The methods disagree on it if two put it in opposite orders, each by more than any stated margin, and it's otherwise too close to tell if one is within that margin. Signs are counted likewise. A percentage is null where the mean size is within the margin. Agreement between methods doesn't show that they're right.", "quantities": [{"quantity": "the threshold at 0 K of dissociative attachment, with the electron on what is lost, in eV", "methods_and_checks": ["A threshold is the least energy that an electron has to bring for the parts at rest, with no barrier or resonance calculated, and a negative one means that the step gives out energy. Single points in PySCF, in a triple-zeta basis with diffuse functions (quadruple zeta for CCSD(T)), on ωB97X-D3(BJ) structures, with a shared spin–orbit shift and, unless the value is vertical, zero-point energy. A member may never have been made. Each ion has the lowest form that any start reached. Other isomers weren't searched for, and may lie lower. Thresholds of attachment aren't checked against measurements."], "members": [{"member": "e⁻ + CH4 → CH3 + H⁻", "ωB97M-V": 3.69, "PBE0-D3(BJ)": 3.74, "r²SCAN-D4": 3.57, "B2GP-PLYP-D3(BJ)": 3.85, "CCSD(T)": 3.71}, {"member": "e⁻ + CH3Cl → CH2Cl + H⁻", "ωB97M-V": 3.43, "PBE0-D3(BJ)": 3.46, "r²SCAN-D4": 3.29, "B2GP-PLYP-D3(BJ)": 3.61, "CCSD(T)": 3.49}, {"member": "e⁻ + CH2Cl2 → CHCl2 + H⁻", "ωB97M-V": 3.28, "PBE0-D3(BJ)": 3.28, "r²SCAN-D4": 3.12, "B2GP-PLYP-D3(BJ)": 3.46, "CCSD(T)": 3.35}, {"member": "e⁻ + CHCl3 → CCl3 + H⁻", "ωB97M-V": 3.18, "PBE0-D3(BJ)": 3.15, "r²SCAN-D4": 3.0, "B2GP-PLYP-D3(BJ)": 3.34, "CCSD(T)": 3.25}], "agreement": {"margin": 0.05, "all methods": {"on_each_member's_sign": {"agree": 4, "disagree": 0}, "on_each_pair's_order": {"agree": 6, "disagree": 0}}, "PBE0-D3(BJ) against ωB97M-V": {"on_each_member's_sign": {"agree": 4, "disagree": 0}, "on_each_pair's_order": {"agree": 6, "disagree": 0}, "mean_difference": 0.0125, "mean_absolute_difference_as_percent_of_the_mean_size": 0.8, "mean_absolute_difference_in_changes_between_members_as_percent_of_their_mean_size": 16.1}, "r²SCAN-D4 against ωB97M-V": {"on_each_member's_sign": {"agree": 4, "disagree": 0}, "on_each_pair's_order": {"agree": 6, "disagree": 0}, "mean_difference": -0.15, "mean_absolute_difference_as_percent_of_the_mean_size": 4.4, "mean_absolute_difference_in_changes_between_members_as_percent_of_their_mean_size": 11.9}, "B2GP-PLYP-D3(BJ) against ωB97M-V": {"on_each_member's_sign": {"agree": 4, "disagree": 0}, "on_each_pair's_order": {"agree": 6, "disagree": 0}, "mean_difference": 0.17, "mean_absolute_difference_as_percent_of_the_mean_size": 5.0, "mean_absolute_difference_in_changes_between_members_as_percent_of_their_mean_size": 4.8}, "CCSD(T) against ωB97M-V": {"on_each_member's_sign": {"agree": 4, "disagree": 0}, "on_each_pair's_order": {"agree": 6, "disagree": 0}, "mean_difference": 0.055, "mean_absolute_difference_as_percent_of_the_mean_size": 1.6, "mean_absolute_difference_in_changes_between_members_as_percent_of_their_mean_size": 9.5}}}, {"quantity": "the threshold at 0 K of dissociative ionisation, in eV", "methods_and_checks": ["A threshold is the least energy that an electron has to bring for the parts at rest, with no barrier or resonance calculated, and a negative one means that the step gives out energy. Single points in PySCF, in a triple-zeta basis with diffuse functions (quadruple zeta for CCSD(T)), on ωB97X-D3(BJ) structures, with a shared spin–orbit shift and, unless the value is vertical, zero-point energy. A member may never have been made. Each ion has the lowest form that any start reached. Other isomers weren't searched for, and may lie lower. The check that follows covers only the members that are marked as within it. On 16 measured thresholds of dissociative ionisation (of halomethanes, three hydrides and three carbonyls), ωB97M-V is off by a mean of 0.25 eV (2.1%), which passes the limit of 3% that was set beforehand, as do its trends."], "members": [{"member": "e⁻ + CH4 → CH3⁺ + H + 2 e⁻", "note": "It's within the check.", "ωB97M-V": 14.19, "PBE0-D3(BJ)": 14.32, "r²SCAN-D4": 14.4, "B2GP-PLYP-D3(BJ)": 14.14, "CCSD(T)": 14.24}, {"member": "e⁻ + CH3Cl → CH2Cl⁺ + H + 2 e⁻", "note": "It's within the check.", "ωB97M-V": 12.86, "PBE0-D3(BJ)": 12.9, "r²SCAN-D4": 12.91, "B2GP-PLYP-D3(BJ)": 12.83, "CCSD(T)": 12.91}], "agreement": {"margin": 0.05, "all methods": {"on_each_member's_sign": {"agree": 2, "disagree": 0}, "on_each_pair's_order": {"agree": 1, "disagree": 0}}, "PBE0-D3(BJ) against ωB97M-V": {"on_each_member's_sign": {"agree": 2, "disagree": 0}, "on_each_pair's_order": {"agree": 1, "disagree": 0}, "mean_difference": 0.085, "mean_absolute_difference_as_percent_of_the_mean_size": 0.6, "mean_absolute_difference_in_changes_between_members_as_percent_of_their_mean_size": 6.8}, "r²SCAN-D4 against ωB97M-V": {"on_each_member's_sign": {"agree": 2, "disagree": 0}, "on_each_pair's_order": {"agree": 1, "disagree": 0}, "mean_difference": 0.13, "mean_absolute_difference_as_percent_of_the_mean_size": 1.0, "mean_absolute_difference_in_changes_between_members_as_percent_of_their_mean_size": 12.0}, "B2GP-PLYP-D3(BJ) against ωB97M-V": {"on_each_member's_sign": {"agree": 2, "disagree": 0}, "on_each_pair's_order": {"agree": 1, "disagree": 0}, "mean_difference": -0.04, "mean_absolute_difference_as_percent_of_the_mean_size": 0.3, "mean_absolute_difference_in_changes_between_members_as_percent_of_their_mean_size": 1.5}, "CCSD(T) against ωB97M-V": {"on_each_member's_sign": {"agree": 2, "disagree": 0}, "on_each_pair's_order": {"agree": 1, "disagree": 0}, "mean_difference": 0.05, "mean_absolute_difference_as_percent_of_the_mean_size": 0.4, "mean_absolute_difference_in_changes_between_members_as_percent_of_their_mean_size": 0.0}}}, {"quantity": "the threshold at 0 K of dissociative attachment, with the electron on what remains, in eV", "methods_and_checks": ["A threshold is the least energy that an electron has to bring for the parts at rest, with no barrier or resonance calculated, and a negative one means that the step gives out energy. Single points in PySCF, in a triple-zeta basis with diffuse functions (quadruple zeta for CCSD(T)), on ωB97X-D3(BJ) structures, with a shared spin–orbit shift and, unless the value is vertical, zero-point energy. A member may never have been made. Each ion has the lowest form that any start reached. Other isomers weren't searched for, and may lie lower. Thresholds of attachment aren't checked against measurements."], "members": [{"member": "e⁻ + CH4 → CH3⁻ + H", "ωB97M-V": 4.4, "PBE0-D3(BJ)": 4.4, "r²SCAN-D4": 4.38, "B2GP-PLYP-D3(BJ)": 4.41, "CCSD(T)": 4.38}, {"member": "e⁻ + CH3Cl → CH2Cl⁻ + H", "ωB97M-V": 3.53, "PBE0-D3(BJ)": 3.56, "r²SCAN-D4": 3.52, "B2GP-PLYP-D3(BJ)": 3.56, "CCSD(T)": 3.55}], "agreement": {"margin": 0.05, "all methods": {"on_each_member's_sign": {"agree": 2, "disagree": 0}, "on_each_pair's_order": {"agree": 1, "disagree": 0}}, "PBE0-D3(BJ) against ωB97M-V": {"on_each_member's_sign": {"agree": 2, "disagree": 0}, "on_each_pair's_order": {"agree": 1, "disagree": 0}, "mean_difference": 0.015, "mean_absolute_difference_as_percent_of_the_mean_size": 0.4, "mean_absolute_difference_in_changes_between_members_as_percent_of_their_mean_size": 3.4}, "r²SCAN-D4 against ωB97M-V": {"on_each_member's_sign": {"agree": 2, "disagree": 0}, "on_each_pair's_order": {"agree": 1, "disagree": 0}, "mean_difference": -0.015, "mean_absolute_difference_as_percent_of_the_mean_size": 0.4, "mean_absolute_difference_in_changes_between_members_as_percent_of_their_mean_size": 1.1}, "B2GP-PLYP-D3(BJ) against ωB97M-V": {"on_each_member's_sign": {"agree": 2, "disagree": 0}, "on_each_pair's_order": {"agree": 1, "disagree": 0}, "mean_difference": 0.02, "mean_absolute_difference_as_percent_of_the_mean_size": 0.5, "mean_absolute_difference_in_changes_between_members_as_percent_of_their_mean_size": 2.3}, "CCSD(T) against ωB97M-V": {"on_each_member's_sign": {"agree": 2, "disagree": 0}, "on_each_pair's_order": {"agree": 1, "disagree": 0}, "mean_difference": 0.0, "mean_absolute_difference_as_percent_of_the_mean_size": 0.5, "mean_absolute_difference_in_changes_between_members_as_percent_of_their_mean_size": 4.6}}}]}